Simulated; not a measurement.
{"formula": "Bi2(SeO3)3", "space_group": "P2_1/c", "property": "electronic permittivity and Born charges", "method": {"name": "HSE06 perturbation theory, with the ions held, on the structure from r²SCAN", "program": "dft", "known_error": "In our tests of HSE06 on 19 crystals without moments, the electronic permittivity was typically 2% from the measured one, and at worst 35% too low."}, "notes": ["The indices and the reflectance, at normal incidence, hold well below the gap and above the vibrations, and the polarisability is by Clausius and Mossotti's relation. A single permittivity is a mean over directions, and the single index and the reflectance follow from the mean electronic permittivity. The principal indices are listed lowest first, and the birefringence is their spread.", "Tensors have x along a and y in the plane of a and b, and a Born tensor is that of the atom at its site's listed position, with a row for each direction of the field. An element's sites are numbered in the structure's order.", "The structure's stability wasn't tested in HSE06.", "The values leave out spin–orbit coupling.", "The remaining notes are on the crystal's structure and ground state.", "With spin–orbit coupling a gap in r²SCAN is usually too narrow, so it needn't be nearer the real one than the gap without."], "caution": "The crystal's structure or ground state is in some doubt; see the notes after the results.", "structure": {"cell": {"a": 13.543, "b": 4.735, "c": 15.402, "beta": 117.67}, "sites": [["Bi", "4e", 0.1534, 0.1377, 0.3439], ["Bi", "4e", 0.3313, 0.1332, 0.6887], ["Se", "4e", 0.0682, 0.7165, 0.1234], ["Se", "4e", 0.3293, 0.6224, 0.5185], ["Se", "4e", 0.4286, 0.5934, 0.8673], ["O", "4e", 0.0452, 0.6505, 0.7181], ["O", "4e", 0.057, 0.0506, 0.4326], ["O", "4e", 0.1567, 0.0551, 0.6827], ["O", "4e", 0.2131, 0.7039, 0.4109], ["O", "4e", 0.288, 0.6789, 0.6061], ["O", "4e", 0.2976, 0.0359, 0.293], ["O", "4e", 0.3179, 0.2377, 0.0102], ["O", "4e", 0.4127, 0.5573, 0.3395], ["O", "4e", 0.4892, 0.0337, 0.3003]], "relaxed_in": "r²SCAN", "starting_structure": "a measured one from the Crystallography Open Database"}, "values": {"electronic_permittivity": 3.99, "refractive_index": 2.0, "principal_refractive_indices": [1.963, 2.011, 2.016], "birefringence": 0.053, "reflectance_below_the_gap": 0.111, "electronic_polarisability_Å3_per_formula_unit": 26.0, "electronic_permittivity_tensor": [[4.04, 0, 0.02], [0, 4.06, 0], [0.02, 0, 3.86]], "born_charges_e": [{"site": "Bi1", "mean": 4.83, "tensor": [[5.33, -0.33, -0.37], [0.13, 4.63, 0.79], [0.53, 0.14, 4.54]]}, {"site": "Bi2", "mean": 4.92, "tensor": [[5.1, -0.2, -0.12], [0.11, 5.11, 0.05], [-0.26, 0.65, 4.56]]}, {"site": "Se1", "mean": 2.8, "tensor": [[3.37, -0.95, 0.87], [-0.83, 2.33, 0.3], [-0.18, 0.35, 2.72]]}, {"site": "Se2", "mean": 2.88, "tensor": [[1.81, -0.13, 0.08], [-0.73, 3.05, -0.13], [-0.24, 0.01, 3.76]]}, {"site": "Se3", "mean": 2.86, "tensor": [[3.17, -0.04, 0.14], [0.09, 3.57, 0.7], [0.19, -0.05, 1.84]]}, {"site": "O1", "mean": -2.1, "tensor": [[-1.97, 0.1, 0.06], [-0.09, -1.79, 1.59], [0.04, 1.12, -2.53]]}, {"site": "O2", "mean": -1.84, "tensor": [[-3.11, 0.28, 0.24], [0.1, -0.89, 0.22], [-0.22, 0.63, -1.51]]}, {"site": "O3", "mean": -1.98, "tensor": [[-2.96, -1.52, -0.78], [-0.5, -1.77, -0.81], [-0.02, -0.58, -1.21]]}, {"site": "O4", "mean": -2.03, "tensor": [[-1.07, 0.24, -0.39], [0.5, -2.5, 0.93], [-1.0, 0.8, -2.52]]}, {"site": "O5", "mean": -2.01, "tensor": [[-1.28, 0.11, 0.42], [0.55, -2.43, -0.74], [1.29, -0.59, -2.31]]}, {"site": "O6", "mean": -2.16, "tensor": [[-3.22, 0.44, -0.28], [0.28, -1.74, 1.12], [0.33, 0.49, -1.53]]}, {"site": "O7", "mean": -2.19, "tensor": [[-1.08, -0.08, -0.22], [0.46, -3.0, 0.27], [-0.21, 0.12, -2.5]]}, {"site": "O8", "mean": -1.95, "tensor": [[-0.97, 0.03, -0.05], [0.01, -2.94, -1.46], [-0.06, -0.72, -1.94]]}, {"site": "O9", "mean": -2.04, "tensor": [[-3.14, 0.21, 0.41], [0, -1.62, 0.88], [-0.18, 0.3, -1.37]]}]}, "ground_state": {"method": "r²SCAN", "program": "dft", "energy_above_hull_meV_per_atom": 0, "magnetic_order": "none"}, "notes_on_the_results": {"notes": ["The remaining notes are on the crystal's structure and ground state.", "The ground state's band edges weren't searched for again with spin–orbit coupling, so its gap with that may be too wide.", "Without spin–orbit coupling, a wide gap in r²SCAN of an oxide of Bi is typically within about 10% of the measured edge of absorption."]}, "run_times": {"this_property": ["HSE06 single point (56 atoms, 4 k-points): 49 s on 16 vCPUs (AMD EPYC).", "HSE06 DFPT permittivity and Born charges with their ground state (56 atoms, 4 k-points, further k-points of its own for the field's response): 3.9 min on 32 vCPUs (AMD EPYC).", "Together these used 2.3 vCPU-hours."]}}